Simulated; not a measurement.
{"formula": "V3Ru4Cu", "space_group": "R-3m", "property": "electric field gradients and quadrupole couplings", "method": {"name": "r²SCAN", "program": "dft", "known_error": "In our tests on 74 crystals, 83 quadrupole couplings of various elements lay typically 10% from the measured ones, and within 25% four times in five, though small ones can be far off."}, "notes": ["The gradients are for atoms at rest. Vzz is the tensor's principal value of largest size. A coupling is the size of eQVzz/h, for the isotope's tabulated quadrupole moment Q (Stone, IAEA, INDC(NDS)-0833, 2021). A site's number counts its element's sites in the structure's order."], "values": {"sites": {"V1": {"Vzz_1e21_V_per_m2": 0.0}, "V2": {"Vzz_1e21_V_per_m2": 0.61, "asymmetry": 0.0, "isotope": "51V", "quadrupole_coupling_size_MHz": 0.769, "highest_NQR_line_MHz": 0.165}, "Ru1": {"Vzz_1e21_V_per_m2": 4.29, "asymmetry": 0.0, "isotope": "101Ru", "quadrupole_coupling_size_MHz": 47.7, "highest_NQR_line_MHz": 14.3}, "Ru2": {"Vzz_1e21_V_per_m2": -1.96, "asymmetry": 0.0, "isotope": "101Ru", "quadrupole_coupling_size_MHz": 21.8, "highest_NQR_line_MHz": 6.55}, "Cu": {"Vzz_1e21_V_per_m2": -0.36, "asymmetry": 0.0, "Vzz_axis": "along c (towards a neighbouring Ru)", "isotope": "63Cu", "quadrupole_coupling_size_MHz": 1.94, "highest_NQR_line_MHz": 0.969}}}, "structure": {"cell": {"a": 4.204, "c": 20.59}, "sites": [["V", "3a", 0, 0, 0], ["V", "6c", 0, 0, 0.2436], ["Ru", "6c", 0, 0, 0.1197], ["Ru", "6c", 0, 0, 0.371], ["Cu", "3b", 0, 0, 0.5]], "relaxed_in": "r²SCAN", "starting_structure": "a guess, made by putting other elements into another crystal's structure, and relaxing or resizing it with learned potentials"}, "ground_state": {"method": "r²SCAN", "program": "dft", "energy_above_hull_meV_per_atom": 0, "magnetic_order": "none"}, "notes_on_the_results": {"notes": ["By Löwdin's projections, Cu's d orbitals hold 9.68 electrons, and dxy + dx²−y² − (dxz + dyz)/2 − dz² is −0.02, with z along the axis of Vzz. These counts move charge from anions to cations, so they compare only between sites with like neighbours, and to about 0.03 electron. A positive imbalance makes Vzz more positive, but uneven p orbitals, which aren't counted, often outweigh it.", "At V1, Vzz is under 0.005 in size, and is counted as zero.", "At V2, Ru1 and Ru2, a coarser mesh of k-points may change the gradient by up to a quarter, or by 0.04 × 10²¹ V/m² where it is small."]}, "run_times": {"this_property": ["r²SCAN single point with electric field gradients, 2 runs (8 atoms): 15 s (2,048 k-points) and 23 s (4,000 k-points) on 16 vCPUs (AMD EPYC).", "r²SCAN single point (8 atoms, 864 k-points): 27 s on 4 vCPUs (AMD EPYC).", "Together these used 12 vCPU-minutes."]}}